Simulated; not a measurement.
{"formula": "Pt2ZnAl", "space_group": "P4/mmm", "property": "relaxed structure and formation energy", "method": {"name": "r²SCAN", "program": "our DFT code", "known_error": "On alloys and other crystals with few anions or none in our tests, it missed measured formation enthalpies by 0.05 eV per atom and volumes by 1.5% on average. Its competing phases and elements may have used any of our builds. Put on one zero, their energies agreed within 0.13 meV per atom in nine of ten, but about one magnetic run in fifty ended in another state."}, "notes": ["A learned potential took the relaxation's first steps, and DFT finished it. No distortion of lower symmetry was looked for, except any that an order of spins or orbitals brings, so the crystal may be unstable against one.", "The values with spin–orbit coupling rest on a further run, with no atom moved. All the others leave it out. In our tests on six compounds, our DFT code and VASP differed by 0.01 eV per atom on average in the coupling's effect on the formation energy.", "The hull is built from a list of measured and predicted phases of these elements, in the same method. Most of those were relaxed by a learned potential and then loosely by DFT, which in a few left the potential's cell as it was.", "In our tests the cohesive energies of 22 transition metals missed by 0.4 eV per atom on average, and a compound carries its elements' errors in proportion.", "The states at the Fermi level are averaged over about 0.1 eV.", "The formation energy is relative to fcc Pt, hcp Zn and fcc Al.", "Our list of phases has no other structure of this formula, so none was compared."], "values": {"formation_energy_eV_per_atom": -0.86, "energy_above_hull_meV_per_atom": 16, "cohesive_energy_eV_per_atom": 4.97, "band_gap_eV": 0.0, "states_at_fermi_level_per_eV_per_atom": 0.22, "unenhanced_sommerfeld_coefficient_mJ_per_K2_per_mol_of_atoms": 0.51, "density_g_per_cm3": 14.05, "volume_Å3_per_atom": 14.26, "magnetic_order": "none", "formation_energy_with_spin_orbit_eV_per_atom": -0.829, "band_gap_with_spin_orbit_eV": 0.0, "states_at_fermi_level_with_spin_orbit_per_eV_per_atom": 0.22, "dimensions_of_bonding": 3, "is_polar": false, "nearest_neighbours_Å": {"Pt–Al": 2.62, "Pt–Zn": 2.73}, "neighbours": {"Pt": "4 Al at 2.62 Å, 4 Zn at 2.73 Å and 4 Pt at 2.84 Å [cuboctahedron]", "Zn": "8 Pt at 2.73 Å and 4 Zn at 2.84 Å [cuboctahedron]", "Al": "8 Pt at 2.62 Å and 4 Al at 2.84 Å [cuboctahedron]"}, "shortest_distances_of_other_pairs_Å": {"Zn–Al": 3.54}, "lowest_mixture_of_other_formulas": [{"formula": "Pt6Zn5Al", "space_group": "Immm", "share_of_atoms": 0.6, "formation_energy_eV_per_atom": -0.721, "structure_is_from": "Alexandria"}, {"formula": "PtAl", "space_group": "P2_13", "share_of_atoms": 0.4, "formation_energy_eV_per_atom": -1.11, "structure_is_from": "the Materials Project"}], "energy_above_that_mixture_meV_per_atom": 16}, "structure": {"cell": {"a": 2.836, "c": 7.088}, "sites": [["Pt", "2g", 0, 0, 0.2621], ["Zn", "1c", 0.5, 0.5, 0], ["Al", "1d", 0.5, 0.5, 0.5]], "relaxed_in": "r²SCAN", "before_relaxation": {"source": "a calculated one from the Alexandria database", "space_group": "P4/mmm", "cell": {"a": 2.878, "c": 7.076}, "sites": [["Pt", "2g", 0, 0, 0.2639], ["Zn", "1c", 0.5, 0.5, 0], ["Al", "1d", 0.5, 0.5, 0.5]]}}, "notes_on_the_results": {"notes": ["The relaxed crystal is itself among the listed phases, one from Alexandria.", "No lower state came from starting with parallel spins."]}, "run_times": {"relaxation_and_ground_state": ["The learned potential PET-MAD, first guess at the structure, which DFT may not use (4 atoms): 13 s on 4 vCPUs (AMD EPYC).", "Our DFT code, r²SCAN single point, 4 runs (4 atoms): from 5 s (144 k-points, spin-polarised) to 7 s (576 k-points, spin-polarised, light settings) on 4 vCPUs (AMD EPYC), summing to 25 s.", "Our DFT code, r²SCAN relaxation (4 atoms, 648 k-points, 7 steps): 11 s on 4 vCPUs (AMD EPYC).", "Our DFT code, r²SCAN relaxation (4 atoms, 3,888 k-points, 6 steps): 13 s on 16 vCPUs (AMD EPYC).", "Our DFT code, r²SCAN single point with band energies (4 atoms, 768 k-points, bands at 333 k-points): 10 s on 4 vCPUs (AMD EPYC).", "Our DFT code, r²SCAN single point with density of states (4 atoms, 2,744 k-points): 23 s on 4 vCPUs (AMD EPYC).", "Our DFT code, r²SCAN+SOC single point with density of states (4 atoms, 2,744 k-points): 17 s on 16 vCPUs (AMD EPYC).", "Together these used 13 vCPU-minutes."]}}